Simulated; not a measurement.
{"formula": "Cu2CdSiSe2S2", "space_group": "C2", "property": "Seebeck coefficient against doping and temperature", "of": {"carriers": "holes"}, "method": {"name": "Boltzmann equation at a constant relaxation time, on r²SCAN's bands with spin–orbit coupling", "program": "The DFT code and BoltzTraP2 26.3.1"}, "notes": ["BoltzTraP2 interpolated the bands from 413 k-points that symmetry leaves distinct, and misses further points near the edges by about 2 meV.", "Each mass is that of one parabolic band with as many holes and the same conductivity or Seebeck coefficient.", "The values without an axis are for grains of all orientations side by side. In so low a symmetry the axes are the conductivity's principal ones, which are found anew at each doping and temperature.", "While one sign of carrier conducts, the coefficient depends on how the relaxation time changes with energy, and not on its length. The second set of values has scattering in proportion to the density of states, which in doped crystals missed measurements by more, nearly always falling short, and sometimes had the wrong sign.", "Doping only moves the Fermi level in the static crystal's bands, which is crude at 10²¹ per cm³. Phonon drag and polarons are left out, and whether the crystal can be so doped or so heated isn't calculated.", "The remaining notes are on the crystal's structure and ground state.", "r²SCAN puts Cu's and Ag's filled d levels too high, so such a compound's gap is typically 0.6 to 1.1 eV too narrow, and can close."], "caution": "Some of these results are doubtful; see the notes after them.", "structure": {"cell": {"a": 11.878, "b": 5.59, "c": 5.598, "beta": 117.18}, "sites": [["Cu", "4c", 0.2504, 0, 0.2791], ["Cd", "2a", 0, 0.4972, 0], ["Si", "2b", 0, 0.018, 0.5], ["Se", "4c", 0.1342, 0.7866, 0.8546], ["S", "4c", 0.1269, 0.2277, 0.4059]], "relaxed_in": "r²SCAN", "starting_structure": "a calculated one from the Open Quantum Materials Database"}, "values": {"net_doping_per_cm3": [1e+18, 1e+19, 1e+20, 1e+21], "seebeck_coefficient_microvolt_per_K": {"300 K": [590, 395, 218, 102], "600 K": [730, 532, 339, 171], "900 K": [718, 595, 399, 211]}, "seebeck_coefficient_with_scattering_by_density_of_states_microvolt_per_K": {"300 K": [466, 275, 121, 23], "600 K": [608, 412, 224, 78], "900 K": [-423, 446, 297, 128]}, "seebeck_coefficient_by_axis_microvolt_per_K": {"best conducting": {"300 K": [571, 376, 201, 88], "600 K": [708, 511, 319, 176], "900 K": [728, 599, 403, 214]}, "second": {"300 K": [599, 403, 223, 109], "600 K": [738, 540, 346, 162], "900 K": [713, 585, 390, 211]}, "third": {"300 K": [625, 429, 248, 114], "600 K": [756, 558, 362, 175], "900 K": [712, 602, 405, 208]}}, "conductivity_over_relaxation_time_1e18_per_ohm_m_s": {"300 K": [0.027, 0.27, 2.6, 23], "600 K": [0.023, 0.23, 2.3, 21], "900 K": [0.02, 0.19, 1.9, 18]}, "conductivity_over_relaxation_time_by_axis_1e18_per_ohm_m_s": {"best conducting": {"300 K": [0.039, 0.39, 3.6, 26], "600 K": [0.028, 0.28, 2.7, 23], "900 K": [0.023, 0.22, 2.1, 20]}, "second": {"300 K": [0.028, 0.28, 2.8, 26], "600 K": [0.025, 0.25, 2.5, 22], "900 K": [0.022, 0.21, 2.1, 19]}, "third": {"300 K": [0.015, 0.15, 1.6, 18], "600 K": [0.016, 0.16, 1.6, 16], "900 K": [0.016, 0.15, 1.5, 14]}}, "undoped_seebeck_coefficient_microvolt_per_K": {"600 K": -632, "900 K": -419}, "undoped_seebeck_coefficient_with_scattering_by_density_of_states_microvolt_per_K": {"600 K": -870, "900 K": -560}, "undoped_seebeck_coefficient_by_axis_microvolt_per_K": {"best conducting": {"600 K": -595, "900 K": -409}, "second": {"600 K": -618, "900 K": -405}, "third": {"600 K": -694, "900 K": -447}}, "undoped_conductivity_over_relaxation_time_1e18_per_ohm_m_s": {"600 K": 0.0002, "900 K": 0.013}, "undoped_conductivity_over_relaxation_time_by_axis_1e18_per_ohm_m_s": {"best conducting": {"600 K": 0.00021, "900 K": 0.013}, "second": {"600 K": 0.00021, "900 K": 0.013}, "third": {"600 K": 0.00018, "900 K": 0.011}}, "undoped_carriers_of_each_sign_per_cm3": {"600 K": 1200000000000000.0, "900 K": 8.4e+16}, "fermi_level_below_the_valence_band_top_eV": {"300 K": [-0.1, -0.04, 0.03, 0.15], "600 K": [-0.28, -0.16, -0.04, 0.11], "900 K": [-0.49, -0.32, -0.14, 0.06]}, "conductivity_mass_in_electron_masses": {"300 K": [1.0, 1.0, 1.1, 1.2], "600 K": [1.2, 1.2, 1.2, 1.4], "900 K": [1.5, 1.5, 1.5, 1.6]}, "seebeck_mass_in_electron_masses": {"300 K": [2.1, 2.2, 2.4, 3.7], "600 K": [3.1, 3.1, 3.2, 3.7], "900 K": [3.4, 3.4, 3.4, 3.5]}, "highest_power_factor_over_relaxation_time_1e10_W_per_m_K2_s": {"300 K": 24, "600 K": 60, "900 K": 79}, "doping_at_that_power_factor_per_cm3": {"300 K": 1e+21, "600 K": 1e+21, "900 K": 1e+21}, "seebeck_coefficient_at_that_power_factor_microvolt_per_K": {"300 K": 102, "600 K": 171, "900 K": 211}, "gap_of_these_bands_eV": 1.06}, "ground_state": {"method": "r²SCAN", "program": "dft", "energy_above_hull_meV_per_atom": 12, "magnetic_order": "none"}, "notes_on_the_results": {"notes": ["The undoped crystal's own electrons and holes change the coefficient by 10 μV/K or more up to 10¹⁸ per cm³ at 900 K, and the second set's often at heavier doping and lower temperature too. Those values hang on the gap, and on giving electrons and holes the same relaxation time. r²SCAN usually makes a gap too narrow. HSE06 gives these bands a gap of 1.85 eV.", "The bands have a gap of 1.06 eV, against a gap of 1.07 eV without spin–orbit coupling.", "Within 0.3 eV of their top, the valence bands have maxima at Γ (one valley), at Γ (one valley, 0.03 eV lower), at Γ (one valley, 0.13 eV lower), at the zone-boundary point k = (0.5, 0.5, −0.5) (2 valleys, 0.15 eV lower) and further off at other points. Here k is in the reciprocal axes of the conventional cell. Valleys with a barrier of under 15 meV between them count as one.", "The undoped values hang on the gap, and the coefficient above all on the assumption that electrons and holes have the same relaxation time. At 600 and 900 K they hold only for a perfect crystal, since a real one's defects can outnumber so few carriers. At 600 K the coefficient can be tens of μV/K off, since the sums count no state over 18 kT from the Fermi level. At 300 K the gap is too wide for the sums to give them.", "The highest power factor is sought among the dopings of 10¹⁷ to 10²¹ per cm³ that give the coefficient the carriers' own sign, and leave the Fermi level within 0.5 eV of the gap. At 300, 600 and 900 K it is still rising at one of those limits."], "on_the_method": {"known_error": "In our only tests with gaps over 1 eV in r²SCAN, on three oxides and TiCoSb, whose gaps reach 2.2 eV, it fell short of all 14 measured coefficients, typically by a third."}}, "run_times": {"this_property": ["r²SCAN+SOC single point with band energies, 4 runs (8 atoms, 60 k-points): from 12 s (bands at 5 k-points) to 57 s (bands at 142 k-points) on 16 vCPUs (AMD EPYC), summing to 2.6 min.", "BoltzTraP2, band interpolation and Boltzmann transport (8 atoms, 14 bands, 413 irreducible k-points): 26 s on 4 vCPUs (AMD EPYC).", "BoltzTraP2, band interpolation and search for valleys (8 atoms, 14 bands, 413 irreducible k-points): 25 s on 4 vCPUs (AMD EPYC).", "Together these used 45 vCPU-minutes."]}}